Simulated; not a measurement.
{"formula": "SrCaGe2", "space_group": "Pmc2_1", "property": "surface energy and work function", "of": {"face": "(0 1 0)", "termination": "CaGe, with SrGe at 1.42 Å beneath it as cut"}, "method": {"name": "r²SCAN on a slab", "program": "dft", "known_error": "In our r²SCAN tests, work functions were 0.2 eV too low on average and up to 0.7 (37 faces of 16 crystals), and five elements' mean surface energies within 21% of measurement; compounds' are untested."}, "notes": ["The surface stress is rough: in our test on one face of a metal, it went from 0.8 to 1.9 N/m with the mesh and the thickness.", "The cut breaks 16.9 Ca–Ge (3.20 to 3.22 Å), 11.3 Sr–Ca (3.83 Å) and 5.6 Sr–Ge (3.18 Å) bonds per nm², for the two new faces together.", "The slab is bare and stoichiometric. A learned potential (PET-OMat) chose its cut and starting positions, from which r²SCAN relaxed it. A reconstruction may have been missed, and no other thickness was tried."], "values": {"surface_energy_J_per_m2": 0.87, "work_function_eV": 3.13, "tensile_surface_stress_averaged_over_directions_N_per_m": 0.1, "outer_atoms_move_out_from_slab_middle_A": {"Ca": 0.07, "Ge": -0.12}}, "structure": {"cell": {"a": 4.082, "b": 6.016, "c": 8.697}, "sites": [["Sr", "2a", 0, 0.133, 0], ["Ca", "2b", 0.5, 0.367, 0.3626], ["Ge", "2a", 0, 0.3797, 0.6406], ["Ge", "2b", 0.5, 0.1405, 0.7182]], "relaxed_in": "r²SCAN", "starting_structure": "a calculated one from the Alexandria database", "slab": {"atoms": 24, "thickness_A": 18.0, "surface_cell": {"a": 4.08, "b": 8.7, "gamma": 90.0}}}, "ground_state": {"method": "r²SCAN", "program": "dft", "energy_above_hull_meV_per_atom": 29, "magnetic_order": "none"}, "notes_on_the_results": {"notes": ["Another cut of this face gives 0.85 J/m²."]}, "run_times": {"this_property": ["The learned potential PET-OMat, first guess at the structure, which DFT may not use (8 atoms): 9 s on 4 vCPUs (AMD EPYC).", "The learned potential PET-OMat, screening and relaxations of candidate slabs, 3 runs (at most 112 atoms): from 28 s (1 face) to 1.8 min (13 faces) on 16 vCPUs, summing to 3.3 min.", "r²SCAN relaxation in a fixed cell, 5 runs (cell with vacuum): from 51 s (16 atoms, 54 k-points, 5 steps) to 2.6 min (32 atoms, 27 k-points, 5 steps) on 16 vCPUs (Intel Xeon), summing to 7.9 min.", "r²SCAN single point, 9 runs: from 13 s (8 atoms, 1,008 k-points) to 2.2 min (32 atoms, 70 k-points, cell with vacuum) on 16 vCPUs, summing to 7.5 min.", "Together these used 5.0 vCPU-hours.", "These runs were for 5 cuts of its faces together."]}}